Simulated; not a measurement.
{"formula": "Mg4Pd", "space_group": "I4_1/a", "property": "optical response and colour of a metal", "method": {"name": "r²SCAN", "program": "dft", "known_error": "In our tests on 21 metals, its reflectance near 633 nm missed the measured one by 4 percentage points in the median, but by 19 to 28 in copper, TiN and AuAl₂, and in an earlier test by 38 in VN."}, "notes": ["The spectrum is that of independent particles, without local fields or spin–orbit coupling. The free electrons' damping isn't calculated, but taken as 0.1 eV. The transitions between bands are smeared by 0.1 eV, and their lifetimes, which would smooth peaks and dips, are left out.", "A reflectance is a flat surface's at normal incidence, and the colour is that of its mirror reflection in daylight. They and ε are means over polarisations. The film is free-standing and has that mean ε, and the sunlight is AM1.5G. The sphere is far smaller than the wavelength, and a value for a range is a mean over photon energy.", "The lowest plasmon is taken as the first energy at which ε₁ rises through zero with an ε₂ under 2, or under 5 if that zero is sharp. The strongest peak of energy loss can lie far higher. Over 8 eV ε₁ often grazes zero, so the plasmon can be many eV wide, and another zero could have counted. Its energy hasn't been tested against measurement."], "values": {"unscreened_plasma_energy_of_free_electrons_eV": 5.29, "least_unscreened_plasma_energy_over_polarisations_eV": 5.05, "polarisation_of_plasmon_and_onset": "along c", "lowest_plasmon_eV": 10.72, "interband_onset_eV": null, "reflectance_percent": {"450 nm": 83, "550 nm": 86, "633 nm": 86, "650 nm": 86}, "permittivity_at_633_nm": {"ε1": -24, "ε2": 10}, "interband_ε2": {"0.5 eV": 201, "0.75 eV": 91, "1 eV": 47, "1.25 eV": 29, "1.5 eV": 21, "2 eV": 9.0, "3 eV": 3.1, "5 eV": 1.7}, "plasmonic_quality_−ε1/ε2_at_633_nm": 2.4, "colour_CIELAB": {"L*": 94, "a*": -1, "b*": 2, "C*": 2}, "sunlight_absorbed_by_an_opaque_piece_percent": 14, "daylight_through_a_10_nm_film_percent": 31, "width_of_hyperbolic_range_eV": 0.0, "absorption_of_a_small_sphere_in_water_um2_per_um3": {"400 to 700 nm": 12, "700 to 1350 nm": 1.7}, "mean_interband_ε2_from_800_to_2500_nm": 65}, "structure": {"origin_choice": 2, "cell": {"a": 5.697, "c": 12.827}, "sites": [["Mg", "16f", 0.1412, 0.0085, 0.2955], ["Pd", "4a", 0, 0.25, 0.125]], "relaxed_in": "r²SCAN", "starting_structure": "a calculated one from the Alexandria database"}, "ground_state": {"method": "r²SCAN", "program": "dft", "energy_above_hull_meV_per_atom": 74, "magnetic_order": "none"}, "notes_on_the_results": {"notes": ["The free electrons' plasma energy is 5.29 eV (5.0 across c and 5.7 along c). The plasmon is given for light polarised along c, where the crystal conducts best. With the transitions between bands, the lowest plasmon lies at 10.72 eV, where that polarisation's ε₁ rises through zero and ε₂, with the free electrons' part, is 0.54.", "For light polarised along c, the ε₂ of the transitions between bands is already over 1 at 0.3 eV, the lowest energy that is looked at, so no onset is given. A clear window, in which it stays under 1 just above the plasmon, is looked for only where the plasmon lies under 5 eV.", "At 633 nm, depending on the polarisation, it reflects 87% across c and 85% along c, a contrast of 2 points.", "Between 0.5 and 5 eV, a small sphere of it in water absorbs with its most prominent peak at 4.93 eV, where its cross-section for each volume is 280 μm² per μm³ and ε is −3.1 + 1.7i. The sphere's plasmon needs ε₁ near −3.5 and a small ε₂."]}, "run_times": {"this_property": ["r²SCAN single point with independent-particle optics (10 atoms, 288 k-points, 144-point k-mesh for the optics, 131 bands, k·p interpolation between the k-points): 82 s on 4 vCPUs (Intel Xeon)."]}}